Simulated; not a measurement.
{"formula": "Ni2AuAl", "space_group": "P4/mmm", "property": "plasma frequency and Fermi velocity", "method": {"name": "r²SCAN", "program": "The DFT code and BoltzTraP2 26.3.1", "known_error": "In our tests on 28 metals, its plasma frequencies missed the measured ones by 13% in the median and were mostly too high, most of all in the magnets Fe and FeSn, at 1.7 and 2.6 times the measured."}, "notes": ["BoltzTraP2 interpolated the bands from 2352 irreducible k-points. The sums over the Fermi surface are at 300 K, without spin–orbit coupling. The plasma frequency is Drude's, unscreened. All electrons are taken to have one mean free path λ, which isn't calculated. Correlations that make electrons heavier are left out."], "structure": {"cell": {"a": 3.761, "c": 3.602}, "sites": [["Ni", "2e", 0, 0.5, 0.5], ["Au", "1a", 0, 0, 0], ["Al", "1c", 0.5, 0.5, 0]], "relaxed_in": "r²SCAN", "starting_structure": "a calculated one, made by putting other elements into a structure from the Materials Project or the Crystallography Open Database and relaxing it with the learned potential PET-OMat"}, "values": {"plasma_frequency_eV": 2.79, "rms_fermi_velocity_1e5_m_per_s": 3.87, "resistivity_times_mean_free_path_1e-16_ohm_m2": 27.6, "lowest_plasma_frequency_eV": 2.57, "highest_plasma_frequency_eV": 3.18, "resistivity_times_mean_free_path_along_best_axis_1e-16_ohm_m2": 23.3, "resistivity_times_mean_free_path_along_worst_axis_1e-16_ohm_m2": 30.4}, "ground_state": {"method": "r²SCAN", "program": "dft", "energy_above_hull_meV_per_atom": 30, "magnetic_order": "none"}, "notes_on_the_results": {"notes": ["The plasma frequency is 2.57 eV in the ab plane and 3.18 along c, with a root mean square of 2.79. On their own k-mesh, these sums have 0.25 states per eV and atom at the Fermi level.", "The resistivity times λ is 30.4 × 10⁻¹⁶ Ω m² in the ab plane and 23.3 along c, with a harmonic mean of 27.6."]}, "run_times": {"this_property": ["r²SCAN single point with band energies, 6 runs (4 atoms, 864 k-points): from 8 s (bands at 140 k-points) to 16 s (bands at 855 k-points) on 4 vCPUs (AMD EPYC), summing to 66 s.", "r²SCAN single point with band energies, 2 runs (4 atoms, 864 k-points, bands at 1,176 k-points): 7 to 9 s each on 16 vCPUs (AMD EPYC).", "BoltzTraP2, band interpolation and Boltzmann transport, 4 runs (4 atoms, 7 bands): from 4 s (140 irreducible k-points) to 59 s (2,352 irreducible k-points) on 4 vCPUs (AMD EPYC), summing to 81 s.", "Together these used 14 vCPU-minutes."]}}